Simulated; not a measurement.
{"formula": "Ba3Br5Cl", "space_group": "C2/c", "property": "Bader charges", "method": {"name": "r²SCAN+rVV10, with Bader's analysis of the density", "program": "our DFT code", "known_error": "In our tests on over 100 crystals, our DFT code's and VASP's mean charges of an element differed by 0.01 e in the median, and by about 0.3 e at most, in perchlorates, where our DFT code's match a calculation with all the electrons."}, "notes": ["A Bader charge is not an oxidation state: in a salt it's usually smaller, and in an alloy it also counts how the atoms share the space.", "Our own script averages the atoms' charges, and gives any maximum of the density on a bond between two like atoms of a non-metal or metalloid to those atoms.", "The remaining notes are on the crystal's structure and ground state.", "The gap of a halide in r²SCAN+rVV10 is typically 25 to 35% too narrow, by our tests."], "structure": {"cell": {"a": 17.001, "b": 7.606, "c": 10.761, "beta": 108.47}, "sites": [["Ba", "4a", 0, 0, 0], ["Ba", "8f", 0.1628, 0.4912, 0.3312], ["Br", "4e", 0, 0.7483, 0.25], ["Br", "8f", 0.166, 0.2514, 0.5838], ["Br", "8f", 0.1674, 0.2468, 0.0828], ["Cl", "4e", 0, 0.2446, 0.25]], "relaxed_in": "r²SCAN+rVV10", "starting_structure": "a calculated one from the Alexandria database"}, "values": {"mean_charges_e": {"Ba": 1.59, "Br": -0.79, "Cl": -0.83}, "mean_basin_volumes_Å3": {"Ba": 27.5, "Br": 39.6, "Cl": 35.0}}, "ground_state": {"method": "r²SCAN+rVV10", "program": "our DFT code", "energy_above_hull_meV_per_atom": 41, "magnetic_order": "none"}, "notes_on_the_results": {"notes": ["The basins leave out 4% of the cell, where the density is under 0.001 electrons per bohr³."]}, "run_times": {"this_property": ["Our DFT code, r²SCAN+rVV10 single point with Bader charges (18 atoms, 60 k-points): 20 s on 16 vCPUs (Intel Xeon)."]}}